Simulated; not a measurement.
{"formula": "Sr2CaReO6", "space_group": "P2_1/c", "property": "magnetic moments under pressure", "method": {"name": "r²SCAN, from cells of slightly less and more volume with the shape and atoms relaxed, at 0 K", "program": "dft", "known_error": "In our tests of r²SCAN on three strongly magnetic metals, the net moment's fall with pressure was within 12% of the measured one in two of them, but three times too small in YFe₂, and in 29 crystals whose d ln m/d ln V was 1 or more, another meta-GGA found no magnetic order in half, and typically differed by a factor of two in the rest."}, "notes": ["The values leave out spin–orbit coupling.", "The remaining notes are on the crystal's structure and ground state.", "Without a U, r²SCAN can turn an insulating oxide or halide with moments into a metal.", "The magnetic orders were compared without spin–orbit coupling, which is strong on Re, and can change which is lowest.", "r²SCAN can give a metal moments that are too large, or that the real one lacks, and can choose the wrong order."], "caution": "Some of these results are doubtful; see the notes after them.", "structure": {"cell": {"a": 5.739, "b": 5.842, "c": 9.964, "beta": 124.56}, "sites": [["Sr", "4e", 0.2581, 0.0428, 0.751], ["Ca", "2a", 0, 0, 0], ["Re", "2d", 0.5, 0, 0.5], ["O", "4e", 0.1949, 0.0229, 0.272], ["O", "4e", 0.267, 0.6831, 0.0347], ["O", "4e", 0.3607, 0.2283, 0.0451]], "relaxed_in": "r²SCAN", "starting_structure": "a calculated one from the Materials Project"}, "values": {"log_moment_slope_with_log_volume": 0.3, "hydrostatic_bulk_modulus_GPa": 125}, "ground_state": {"method": "r²SCAN", "program": "dft", "energy_above_hull_meV_per_atom": 0, "magnetic_order": "ferromagnetic", "kind_of_order_is_decided_in_this_method": false}, "notes_on_the_results": {"notes": ["With 2% less and more volume (steps of 0.02 in ln V), and the shape and atoms relaxed, in the same magnetic order, the pressure changes by +2.63 and −2.37 GPa, which is a bulk modulus of 125 GPa. Each 1% of volume changes a by 0.27%, b by 0.37% and c by 0.33%, and the angles too.", "The integral of the spin density's size, which is 0.11 μB per atom, changes by −0.46% when squeezed and by +0.72% when stretched, so d ln m/d ln V is 0.30. The net moment doesn't change.", "Its elastic constants didn't settle whether the structure is mechanically stable, and these results are for it with its symmetry kept.", "The remaining notes are on the crystal's structure and ground state.", "The magnetic order is undecided, since the lowest states are too close to rank with confidence.", "Spin–orbit coupling takes the ground state's density of states at the Fermi level from 0.12 to 0.15 per eV per atom."]}, "run_times": {"this_property": ["r²SCAN relaxation in a fixed cell, 9 runs (20 atoms, 336 k-points, spin-polarised): from 57 s (2 steps) to 2.4 min (5 steps) on 16 vCPUs (AMD EPYC), summing to 14 min."]}}